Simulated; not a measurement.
{"formula": "Mg5Rh4Ga2", "space_group": "P-1", "property": "electric field gradients and quadrupole couplings", "method": {"name": "r²SCAN", "program": "dft", "known_error": "In our tests on 74 crystals, 83 quadrupole couplings of various elements lay typically 10% from the measured ones, and within 25% four times in five, though small ones can be far off."}, "notes": ["The gradients are for atoms at rest. Vzz is the tensor's principal value of largest size. A coupling is the size of eQVzz/h, for the isotope's tabulated quadrupole moment Q (Stone, IAEA, INDC(NDS)-0833, 2021). A site's number counts its element's sites in the structure's order."], "caution": "Some of these results are doubtful; see the notes after them.", "values": {"sites": {"Mg1": {"Vzz_1e21_V_per_m2": -3.2, "asymmetry": 0.67, "isotope": "25Mg", "quadrupole_coupling_size_MHz": 15.4, "highest_NQR_line_MHz": 4.3}, "Mg2": {"Vzz_1e21_V_per_m2": -1.21, "asymmetry": 0.33, "isotope": "25Mg", "quadrupole_coupling_size_MHz": 5.83, "highest_NQR_line_MHz": 1.71}, "Mg3": {"Vzz_1e21_V_per_m2": -1.87, "asymmetry": 0.42, "isotope": "25Mg", "quadrupole_coupling_size_MHz": 8.98, "highest_NQR_line_MHz": 2.61}, "Rh1": {"Vzz_1e21_V_per_m2": -9.46, "asymmetry": 0.3}, "Rh2": {"Vzz_1e21_V_per_m2": -6.31, "asymmetry": 0.76}, "Ga": {"Vzz_1e21_V_per_m2": -4.6, "asymmetry": 0.4, "Vzz_axis": "at 38° to its shortest bond (to Rh)", "isotope": "69Ga", "quadrupole_coupling_size_MHz": 19.0, "highest_NQR_line_MHz": 9.76}}}, "structure": {"cell": {"a": 3.005, "b": 7.943, "c": 8.465, "alpha": 62.69, "beta": 80.84, "gamma": 83.02}, "sites": [["Mg", "1a", 0, 0, 0], ["Mg", "2i", 0.0613, 0.0445, 0.3167], ["Mg", "2i", 0.2804, 0.6477, 0.3374], ["Rh", "2i", 0.3988, 0.2548, 0.4428], ["Rh", "2i", 0.4507, 0.7075, 0.9765], ["Ga", "2i", 0.0578, 0.5604, 0.8174]], "relaxed_in": "r²SCAN", "starting_structure": "a calculated one from the Alexandria database"}, "ground_state": {"method": "r²SCAN", "program": "dft", "energy_above_hull_meV_per_atom": 38, "magnetic_order": "none"}, "notes_on_the_results": {"notes": ["By Löwdin's projections, Ga's p orbital along the axis of Vzz holds 0.89 electrons, and the two across it 0.83 each on average. These counts move charge from anions to cations, so they compare only between sites with like neighbours, and to about 0.03 electron. In our tests an imbalance of under 0.2 electron followed the gradient poorly.", "At Mg1, Mg2, Mg3, Rh1 and Rh2, a coarser mesh of k-points may change the gradient by up to a quarter, or by 0.04 × 10²¹ V/m² where it is small."]}, "run_times": {"this_property": ["r²SCAN single point with electric field gradients, 2 runs (11 atoms): 20 s (504 k-points) and 37 s (1,152 k-points) on 16 vCPUs (AMD EPYC).", "r²SCAN single point (11 atoms, 504 k-points): 35 s on 16 vCPUs (AMD EPYC).", "Together these used 25 vCPU-minutes."]}}